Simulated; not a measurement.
{"formula": "Pt8Ga", "space_group": "I4/mmm", "property": "relaxed structure and formation energy", "method": {"name": "r²SCAN", "program": "our DFT code", "known_error": "On alloys and other crystals with few anions or none in our tests, it missed measured formation enthalpies by 0.05 eV per atom and volumes by 1.5% on average. Its competing phases and elements may have used any of our builds. Put on one zero, their energies agreed within 0.13 meV per atom in nine of ten, but about one magnetic run in fifty ended in another state."}, "notes": ["A learned potential took the relaxation's first steps, and DFT finished it. No distortion of lower symmetry was looked for, except any that an order of spins or orbitals brings, so the crystal may be unstable against one.", "The values with spin–orbit coupling rest on a further run, with no atom moved. All the others leave it out. In our tests on six compounds, our DFT code and VASP differed by 0.01 eV per atom on average in the coupling's effect on the formation energy.", "The hull is built from a list of measured and predicted phases of these elements, in the same method. Most of those were relaxed by a learned potential and then loosely by DFT, which in a few left the potential's cell as it was.", "In our tests the cohesive energies of 22 transition metals missed by 0.4 eV per atom on average, and a compound carries its elements' errors in proportion.", "The states at the Fermi level are averaged over about 0.1 eV.", "A label such as Pt1 counts that element's sites, in the structure's order.", "The formation energy is relative to fcc Pt and α-Ga.", "Our list of phases has no other structure of this formula, so none was compared."], "structure": {"cell": {"a": 8.327, "c": 3.924}, "sites": [["Pt", "8h", 0.3368, 0.3368, 0], ["Pt", "8i", 0.3297, 0, 0], ["Ga", "2a", 0, 0, 0]], "relaxed_in": "r²SCAN", "before_relaxation": {"source": "a calculated one from the Open Quantum Materials Database", "space_group": "I4/mmm", "cell": {"a": 8.401, "c": 3.959}, "sites": [["Pt", "8h", 0.3362, 0.3362, 0], ["Pt", "8i", 0.3302, 0, 0], ["Ga", "2a", 0, 0, 0]]}}, "values": {"formation_energy_eV_per_atom": -0.205, "energy_above_hull_meV_per_atom": 8, "cohesive_energy_eV_per_atom": 5.57, "band_gap_eV": 0.0, "states_at_fermi_level_per_eV_per_atom": 1.0, "unenhanced_sommerfeld_coefficient_mJ_per_K2_per_mol_of_atoms": 2.36, "density_g_per_cm3": 19.9, "volume_Å3_per_atom": 15.12, "magnetic_order": "none", "formation_energy_with_spin_orbit_eV_per_atom": -0.194, "band_gap_with_spin_orbit_eV": 0.0, "states_at_fermi_level_with_spin_orbit_per_eV_per_atom": 0.98, "dimensions_of_bonding": 3, "is_polar": false, "nearest_neighbours_Å": {"Pt–Pt": 2.72, "Pt–Ga": 2.75}, "neighbours": {"Pt1": "10 Pt at 2.72 to 2.83 Å and 2 Ga at 2.75 Å [cuboctahedron]", "Pt2": "1 Ga at 2.75 Å and 11 Pt at 2.76 to 2.84 Å [cuboctahedron]", "Ga": "12 Pt at 2.75 Å [cuboctahedron]"}, "shortest_distances_of_other_pairs_Å": {"Ga–Ga": 3.92}, "lowest_mixture_of_other_formulas": [{"formula": "Pt", "share_of_atoms": 0.556}, {"formula": "Pt3Ga", "space_group": "P4/mbm", "share_of_atoms": 0.444, "formation_energy_eV_per_atom": -0.48, "structure_is_from": "the Materials Project"}], "energy_above_that_mixture_meV_per_atom": 8}, "notes_on_the_results": {"notes": ["The relaxed crystal is itself among the listed phases, one from OQMD.", "No lower state came from starting with parallel or opposed spins."]}, "run_times": {"relaxation_and_ground_state": ["The learned potential PET-MAD, first guess at the structure, which DFT may not use (9 atoms): 15 s on 4 vCPUs (AMD EPYC).", "Our DFT code, r²SCAN single point, 12 runs: from 9 s (9 atoms, 81 k-points, spin-polarised) to 66 s (9 atoms, 320 k-points, spin-polarised, light settings) on 4 vCPUs, summing to 4.2 min.", "Our DFT code, r²SCAN relaxation, 2 runs (9 atoms): 12 s (320 k-points, 5 steps) and 36 s (648 k-points, 4 steps) on 4 vCPUs (Intel Xeon).", "Our DFT code, r²SCAN single point with band energies (9 atoms, 320 k-points, bands at 159 k-points): 15 s on 4 vCPUs (Intel Xeon 6975P-C).", "Our DFT code, r²SCAN single point with density of states (9 atoms, 192 k-points, 1,536-point k-mesh for the density of states): 22 s on 4 vCPUs (Intel Xeon Platinum 8488C).", "Our DFT code, r²SCAN+SOC single point with density of states (9 atoms, 192 k-points, 1,536-point k-mesh for the density of states): 3 s on one H100 GPU.", "Together these used 23 vCPU-minutes and 3 s of an H100."]}}